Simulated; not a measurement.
{"series": "Wet etching by HF, with 4 further water molecules: Si–SiH₃, with H or SiH₃ on the centre", "what_changes": "the number of SiH₃ groups on the centre", "about": "These values are gathered from the members' own records, and the series may have further members that aren't given here. A pair of members is compared in the methods that have both. The methods disagree on it if two put it in opposite orders, each by more than any stated margin, and it's otherwise too close to tell if one is within that margin. Signs are counted likewise. A percentage is null where the mean size is within the margin. Agreement between methods doesn't show that they're right.", "quantities": [{"quantity": "the free-energy barrier at 25 °C, in kJ/mol, as the largest rise from the separate reactants, their complex or an intermediate", "methods_and_checks": ["Each cluster is a free molecule, whose name gives the bond that breaks after a dash, or as atoms 1 and 2 of its SMILES, and one step's rate isn't a film's etch rate. The functionals' values are def2-TZVPD single points by PySCF 2.15.1, in SMD water unless another continuum is named, on B3LYP-D4's structures, which a learned potential proposed, and with B3LYP-D4's vibrations. Any CCSD(T) is Psi4 1.11's DLPNO, with MP2's correction to the basis limit and ωB97M-V's solvation. The separate reactants are the cluster alone, and the etchant with its waters, each at 1 mol/L but for water, which is pure. Every method's barrier is along the path whose top is the lowest found by ωB97M-V, though it may start from a minimum beside that path, and every method's highest free energy is on that same path, which needn't be the lowest by the other methods. These calculations missed their check against measurements. ωB97M-V's barriers are 13 kJ/mol (17%) off on average for molecules in water, and order 49 of 53 clearly different pairs rightly, but its differences are about as far off as the measured ones are large. Against films' etch rates it's 27 kJ/mol (30%) off for Si, Ge and their compounds, and 44 (54%) too low for metals' oxides. It orders only 24 of 35 clear pairs of films rightly, and wrongly makes nitride faster than silica in dilute HF, and Ge slower than Si in H₂O₂."], "members": [{"member": "SiH₃–SiH₃", "note": "Associative. Its record lists a doubt.", "ωB97M-V": 97.9, "PBE0-D3(BJ)": 104.4, "r²SCAN-D4": 97.7, "LC-ωPBE-D3(BJ)": 113.3, "CCSD(T)": 109.3, "ωB97M-V in C-PCM": 106.7}, {"member": "SiH₂(SiH₃)–SiH₃", "note": "Direct.", "ωB97M-V": 107.2, "PBE0-D3(BJ)": 112.5, "r²SCAN-D4": 106.0, "LC-ωPBE-D3(BJ)": 120.9, "CCSD(T)": 122.0, "ωB97M-V in C-PCM": 117.6}, {"member": "SiH(SiH₃)₂–SiH₃", "note": "Associative.", "ωB97M-V": 119.4, "PBE0-D3(BJ)": 127.6, "r²SCAN-D4": 120.1, "LC-ωPBE-D3(BJ)": 134.5, "CCSD(T)": 135.9, "ωB97M-V in C-PCM": 128.5}], "agreement": {"margin": 4.0, "all methods": {"on_each_member's_sign": {"agree": 3, "disagree": 0}, "on_each_pair's_order": {"agree": 3, "disagree": 0}}, "PBE0-D3(BJ) against ωB97M-V": {"on_each_member's_sign": {"agree": 3, "disagree": 0}, "on_each_pair's_order": {"agree": 3, "disagree": 0}, "mean_difference": 6.67, "mean_absolute_difference_as_percent_of_the_mean_size": 6.2, "mean_absolute_difference_in_changes_between_members_as_percent_of_their_mean_size": 13.5}, "r²SCAN-D4 against ωB97M-V": {"on_each_member's_sign": {"agree": 3, "disagree": 0}, "on_each_pair's_order": {"agree": 3, "disagree": 0}, "mean_difference": -0.233, "mean_absolute_difference_as_percent_of_the_mean_size": 0.6, "mean_absolute_difference_in_changes_between_members_as_percent_of_their_mean_size": 8.8}, "LC-ωPBE-D3(BJ) against ωB97M-V": {"on_each_member's_sign": {"agree": 3, "disagree": 0}, "on_each_pair's_order": {"agree": 3, "disagree": 0}, "mean_difference": 14.7, "mean_absolute_difference_as_percent_of_the_mean_size": 13.6, "mean_absolute_difference_in_changes_between_members_as_percent_of_their_mean_size": 7.9}, "CCSD(T) against ωB97M-V": {"on_each_member's_sign": {"agree": 3, "disagree": 0}, "on_each_pair's_order": {"agree": 3, "disagree": 0}, "mean_difference": 14.2, "mean_absolute_difference_as_percent_of_the_mean_size": 13.2, "mean_absolute_difference_in_changes_between_members_as_percent_of_their_mean_size": 23.7}, "ωB97M-V in C-PCM against ωB97M-V": {"on_each_member's_sign": {"agree": 3, "disagree": 0}, "on_each_pair's_order": {"agree": 3, "disagree": 0}, "mean_difference": 9.43, "mean_absolute_difference_as_percent_of_the_mean_size": 8.7, "mean_absolute_difference_in_changes_between_members_as_percent_of_their_mean_size": 7.4}}}, {"quantity": "the path's highest free energy above the separate reactants at 25 °C, in kJ/mol", "methods_and_checks": ["Each cluster is a free molecule, whose name gives the bond that breaks after a dash, or as atoms 1 and 2 of its SMILES, and one step's rate isn't a film's etch rate. The functionals' values are def2-TZVPD single points by PySCF 2.15.1, in SMD water unless another continuum is named, on B3LYP-D4's structures, which a learned potential proposed, and with B3LYP-D4's vibrations. Any CCSD(T) is Psi4 1.11's DLPNO, with MP2's correction to the basis limit and ωB97M-V's solvation. The separate reactants are the cluster alone, and the etchant with its waters, each at 1 mol/L but for water, which is pure. Every method's barrier is along the path whose top is the lowest found by ωB97M-V, though it may start from a minimum beside that path, and every method's highest free energy is on that same path, which needn't be the lowest by the other methods. These calculations missed their check against measurements. ωB97M-V's barriers are 13 kJ/mol (17%) off on average for molecules in water, and order 49 of 53 clearly different pairs rightly, but its differences are about as far off as the measured ones are large. Against films' etch rates it's 27 kJ/mol (30%) off for Si, Ge and their compounds, and 44 (54%) too low for metals' oxides. It orders only 24 of 35 clear pairs of films rightly, and wrongly makes nitride faster than silica in dilute HF, and Ge slower than Si in H₂O₂."], "members": [{"member": "SiH₃–SiH₃", "ωB97M-V": 97.9, "PBE0-D3(BJ)": 104.4, "r²SCAN-D4": 97.7, "LC-ωPBE-D3(BJ)": 113.3, "CCSD(T)": 109.3, "ωB97M-V in C-PCM": 106.7}, {"member": "SiH₂(SiH₃)–SiH₃", "ωB97M-V": 107.2, "PBE0-D3(BJ)": 112.5, "r²SCAN-D4": 106.0, "LC-ωPBE-D3(BJ)": 120.9, "CCSD(T)": 122.0, "ωB97M-V in C-PCM": 117.6}, {"member": "SiH(SiH₃)₂–SiH₃", "ωB97M-V": 119.4, "PBE0-D3(BJ)": 127.6, "r²SCAN-D4": 120.1, "LC-ωPBE-D3(BJ)": 134.5, "CCSD(T)": 135.9, "ωB97M-V in C-PCM": 128.5}], "agreement": {"margin": 4.0, "all methods": {"on_each_member's_sign": {"agree": 3, "disagree": 0}, "on_each_pair's_order": {"agree": 3, "disagree": 0}}, "PBE0-D3(BJ) against ωB97M-V": {"on_each_member's_sign": {"agree": 3, "disagree": 0}, "on_each_pair's_order": {"agree": 3, "disagree": 0}, "mean_difference": 6.67, "mean_absolute_difference_as_percent_of_the_mean_size": 6.2, "mean_absolute_difference_in_changes_between_members_as_percent_of_their_mean_size": 13.5}, "r²SCAN-D4 against ωB97M-V": {"on_each_member's_sign": {"agree": 3, "disagree": 0}, "on_each_pair's_order": {"agree": 3, "disagree": 0}, "mean_difference": -0.233, "mean_absolute_difference_as_percent_of_the_mean_size": 0.6, "mean_absolute_difference_in_changes_between_members_as_percent_of_their_mean_size": 8.8}, "LC-ωPBE-D3(BJ) against ωB97M-V": {"on_each_member's_sign": {"agree": 3, "disagree": 0}, "on_each_pair's_order": {"agree": 3, "disagree": 0}, "mean_difference": 14.7, "mean_absolute_difference_as_percent_of_the_mean_size": 13.6, "mean_absolute_difference_in_changes_between_members_as_percent_of_their_mean_size": 7.9}, "CCSD(T) against ωB97M-V": {"on_each_member's_sign": {"agree": 3, "disagree": 0}, "on_each_pair's_order": {"agree": 3, "disagree": 0}, "mean_difference": 14.2, "mean_absolute_difference_as_percent_of_the_mean_size": 13.2, "mean_absolute_difference_in_changes_between_members_as_percent_of_their_mean_size": 23.7}, "ωB97M-V in C-PCM against ωB97M-V": {"on_each_member's_sign": {"agree": 3, "disagree": 0}, "on_each_pair's_order": {"agree": 3, "disagree": 0}, "mean_difference": 9.43, "mean_absolute_difference_as_percent_of_the_mean_size": 8.7, "mean_absolute_difference_in_changes_between_members_as_percent_of_their_mean_size": 7.4}}}, {"quantity": "the free energy of the whole reaction with the neutral reagent, between separate molecules with no explicit water at 25 °C, in kJ/mol", "methods_and_checks": ["Each cluster is a free molecule, whose name gives the bond that breaks after a dash, or as atoms 1 and 2 of its SMILES, and one step's rate isn't a film's etch rate. The functionals' values are def2-TZVPD single points by PySCF 2.15.1, in SMD water unless another continuum is named, on B3LYP-D4's structures, which a learned potential proposed, and with B3LYP-D4's vibrations. Any CCSD(T) is Psi4 1.11's DLPNO, with MP2's correction to the basis limit and ωB97M-V's solvation. The separate reactants are the cluster alone, and the etchant with its waters, each at 1 mol/L but for water, which is pure.", "Against eight measured equilibria, ωB97M-V's net reactions are 28 kJ/mol (109%) too favourable for the four in which HF replaces a borate's OH, and 6 (47%) off on average for the rest.", "Against the NBS tables (Wagman et al., J. Phys. Chem. Ref. Data 11, Suppl. 2, 1982), ωB97M-V in SMD hydrates a lone HF 14 kJ/mol (43%) too weakly, and a water 4 kJ/mol (16%) too strongly, which by itself makes the side with HF too high."], "members": [{"member": "SiH₃–SiH₃", "ωB97M-V": -116.2, "PBE0-D3(BJ)": -93.1, "r²SCAN-D4": -108.8, "LC-ωPBE-D3(BJ)": -101.3, "CCSD(T)": -111.1, "ωB97M-V in C-PCM": -117.5}, {"member": "SiH₂(SiH₃)–SiH₃", "ωB97M-V": -104.9, "PBE0-D3(BJ)": -81.4, "r²SCAN-D4": -97.3, "LC-ωPBE-D3(BJ)": -89.7, "CCSD(T)": -98.3, "ωB97M-V in C-PCM": -106.2}, {"member": "SiH(SiH₃)₂–SiH₃", "ωB97M-V": -92.4, "PBE0-D3(BJ)": -68.5, "r²SCAN-D4": -85.0, "LC-ωPBE-D3(BJ)": -76.4, "CCSD(T)": -84.6, "ωB97M-V in C-PCM": -93.7}], "agreement": {"margin": 4.0, "all methods": {"on_each_member's_sign": {"agree": 3, "disagree": 0}, "on_each_pair's_order": {"agree": 3, "disagree": 0}}, "PBE0-D3(BJ) against ωB97M-V": {"on_each_member's_sign": {"agree": 3, "disagree": 0}, "on_each_pair's_order": {"agree": 3, "disagree": 0}, "mean_difference": 23.5, "mean_absolute_difference_as_percent_of_the_mean_size": 22.5, "mean_absolute_difference_in_changes_between_members_as_percent_of_their_mean_size": 3.4}, "r²SCAN-D4 against ωB97M-V": {"on_each_member's_sign": {"agree": 3, "disagree": 0}, "on_each_pair's_order": {"agree": 3, "disagree": 0}, "mean_difference": 7.47, "mean_absolute_difference_as_percent_of_the_mean_size": 7.1, "mean_absolute_difference_in_changes_between_members_as_percent_of_their_mean_size": 0.8}, "LC-ωPBE-D3(BJ) against ωB97M-V": {"on_each_member's_sign": {"agree": 3, "disagree": 0}, "on_each_pair's_order": {"agree": 3, "disagree": 0}, "mean_difference": 15.4, "mean_absolute_difference_as_percent_of_the_mean_size": 14.7, "mean_absolute_difference_in_changes_between_members_as_percent_of_their_mean_size": 4.6}, "CCSD(T) against ωB97M-V": {"on_each_member's_sign": {"agree": 3, "disagree": 0}, "on_each_pair's_order": {"agree": 3, "disagree": 0}, "mean_difference": 6.5, "mean_absolute_difference_as_percent_of_the_mean_size": 6.2, "mean_absolute_difference_in_changes_between_members_as_percent_of_their_mean_size": 11.3}, "ωB97M-V in C-PCM against ωB97M-V": {"on_each_member's_sign": {"agree": 3, "disagree": 0}, "on_each_pair's_order": {"agree": 3, "disagree": 0}, "mean_difference": -1.3, "mean_absolute_difference_as_percent_of_the_mean_size": 1.2, "mean_absolute_difference_in_changes_between_members_as_percent_of_their_mean_size": 0.0}}}]}